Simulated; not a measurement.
{"film": "amorphous InGaZnO₄ of low density (5.53 g/cm³)", "defect": "one added H", "method": "Plane-wave PAW DFT in VASP 6.6.1, with the potentials In_d, Ga_d_GW, Zn, O and H, at 450 eV, in a periodic amorphous cell of about 72 metal atoms, made self-consistent at the one k-point (¼, ¼, ¼). Each run begins with a rough one in PBEsol, which in a charged cell gives a BRMIX warning, as it starts from neutral atoms. Every run is a single point at a structure that r²SCAN relaxed in our DFT code, in a cell that a learned potential had quenched. A defect's structure is a minimum from a search about one site. It needn't be the lowest there, nor its charge the stable one. The cell has one defect for about 100 O, and a uniform background cancels any charge. Its O are matched to the perfect film's by the least movement, which also names any vacant site, and a distance from the defect is from the nearest of that site and its H. r²SCAN and LAK are meta-GGAs, and HSE06 is a screened hybrid. A quadrupole coupling, as NMR sees it, is C_Q = eQV_zz/h, where V_zz is the largest principal value in size of the electric field gradient at the nucleus, with the atoms at rest and no spin. η is that tensor's asymmetry, from 0 to 1, and near 1 the sign of C_Q means little. Q is 2.85783 for ²H, −25.58 for ¹⁷O, 772 for ¹¹⁵In, 107 for ⁷¹Ga and 122 for ⁶⁷Zn, in mb (Pyykkö, Mol. Phys. 116, 1328, 2018), the last good to 8%. The cores are frozen, so their polarisation is left out. The atoms described are any H, any hydroxyl's O, the nearest metal to any H on metal and, where electrons are trapped, the nearby metal or pair of metals whose spheres gain most s electrons in r²SCAN. Beside an H, those must also match the metals that hold the electrons in our DFT code. If that leaves no O or no metal, the most changed one is added, which is that within 4 Å whose 1s level the defect moves most, up or down. In, Ga and Zn count as bonded to O within 2.65, 2.35 and 2.5 Å, and to H within 2.45, 2.2 and 2.25, and H to O within 1.3.", "film's_making": "The film is modelled by 8 cubic, periodic and stoichiometric cells of 168 atoms, with no surface and no hydrogen of their own. A learned potential cooled each from a melt, at 10 K/ps from 1,900 to 700 K, in a swollen box that it then released, which left it less dense, with wider voids. r²SCAN relaxed the cells to zero pressure, though a cube keeps a shear stress of about 1 GPa, and aged them: it put a vacancy (neutral, and +2) or a proton at each O, or a hydride beside each metal atom, relaxed, undid that and relaxed again, and kept any form that was over 0.04 eV lower with no O–O or metal–metal bond. A wider search can still find lower ones. A sputtered or ALD film isn't made so, and its structure may differ.", "known_errors": "Against PySCF's r²SCAN with all electrons in 11 small molecules, the gradients at In, Ga and Zn were on average 10 to 12% too small with the usual potentials, and 2 to 4% with semicore ones, which free the next s and p shells. With either they were about 4% too small at O, and 3% too large at H. In four cells of amorphous InGaZnO₄, semicore potentials raised In's by 10%, Ga's by 9% and Zn's by 4%. No value here is corrected for that. In five defects' cells with the usual potentials, a cutoff of 600 eV or four k-points moved an element's in r²SCAN by under 1% on average. No larger cell was tried, and no second code has repeated a film.", "lab_check": "Against seven measured couplings of Zn, Ga and O in crystalline oxides and hydroxides, r²SCAN's median miss was 20%, which misses our bar of 15%, LAK's 20% and HSE06's 18%. r²SCAN's were 20 to 26% too small at three Ga, 43% at the one Zn, and up to 17% too large at three O. With semicore potentials, which we tried afterwards, its median miss was 18%. We found none at In or H, or in a film.", "series": "Quadrupole couplings: added H atoms in amorphous InGaZnO₄ of low density (5.53 g/cm³)", "cell": {"name": "cell 5, site 101", "atoms_with_no_defect": "In24 Ga24 Zn24 O96", "side_Å": 13.09, "film's_density_g/cm³": 5.53}, "charge": "−1", "hydrogen_is": "a hydroxyl", "atoms_within_4_Å_of_the_defect_or_described_below,_by_their_numbers_in_this_cell,_xyz_in_Å": "H 168: 0.00 0.00 0.00; O 101: 0.74 -0.70 0.04; O 104: -0.79 1.39 0.12; Ga 46: 2.15 0.45 -0.40; Zn 51: -1.90 0.48 1.44; O 74: -2.06 -0.62 -1.58; In 14: 0.14 -2.13 1.66; Ga 36: 0.18 2.36 1.45; O 147: -1.75 -1.36 1.71; O 158: 1.95 1.89 0.71; Zn 65: -0.91 0.47 -2.71; O 112: -0.29 1.24 2.85; Zn 61: -1.64 -2.47 -1.30; O 114: -0.05 -3.28 -0.28; Zn 68: -0.99 3.06 -0.96; O 89: 2.58 0.72 -2.16; O 127: -0.33 2.27 -2.63; O 72: 3.55 -0.52 0.39; O 164: 0.39 -0.66 -3.65; Ga 41: 1.36 -3.23 -1.50", "about_this_form": ["A wider search in r²SCAN has since found a lower form at this site and charge.", "Its H is bonded as at charge +1, and metals nearby trap the two further electrons. Except in Ga-rich films with no In, such forms nearly always lie over their site's form at +1 in HSE06, even with the Fermi level at the conduction edge.", "The film doesn't go back once this defect is undone, so its changes include a lasting rearrangement."], "nuclei": [{"nucleus": "²H of atom 168", "is": "a hydroxyl's H", "neighbours_(and_how_many_O_each_metal_has)": "nearest O at 1.019 and 1.60 Å; its O has Ga at 1.87 Å (4 O), In at 2.24 Å (6 O)", "C_Q_MHz": {"r²SCAN": 0.157, "LAK": 0.153, "HSE06": 0.157}, "η": {"r²SCAN": 0.16, "LAK": 0.17, "HSE06": 0.16}}, {"nucleus": "¹⁷O of atom 101", "is": "a hydroxyl's O", "neighbours_(and_how_many_O_each_metal_has)": "Ga at 1.87 Å (4 O), In at 2.24 Å (6 O); H at 1.019 Å", "from_the_defect_Å": 1.02, "in_the_perfect_film": "Ga at 1.89 Å (4 O), Ga at 1.93 Å (4 O), In at 2.13 Å (6 O), In at 2.39 Å (5 O)", "moved_from_there_Å": 1.11, "in_the_perfect_film_in_r²SCAN": {"C_Q_MHz": 3.24, "η": 0.28}, "C_Q_MHz": {"r²SCAN": 5.95, "LAK": 5.8, "HSE06": 6.1}, "η": {"r²SCAN": 0.24, "LAK": 0.36, "HSE06": 0.21}}, {"nucleus": "⁷¹Ga of atom 41", "is": "a metal with a share of the trapped electrons", "neighbours": "O at 1.87 and 2.03 Å; nearest metal Zn at 2.53 Å", "from_the_defect_Å": 3.81, "in_the_perfect_film": "O at 1.79, 1.80, 1.89 and 1.93 Å; nearest metal In at 3.04 Å", "moved_from_there_Å": 0.74, "s_electrons_gained_in_r²SCAN": 0.29, "in_the_perfect_film_in_r²SCAN": {"C_Q_MHz": 25.7, "η": 0.8}, "C_Q_MHz": {"r²SCAN": 44.3, "LAK": 44.8, "HSE06": 45.2}, "η": {"r²SCAN": 0.97, "LAK": 1.0, "HSE06": 0.98}}], "other_atoms_within_4_Å": {"columns": "the atom (and its neighbours), its distance from the defect in Å, C_Q in MHz in the perfect film in r²SCAN, the same here in r²SCAN, LAK and HSE06, and η here in r²SCAN", "rows": ["O 104 (GaZn2, was GaZn3) 1.60 2.22 -2.87 -2.74 -2.95 0.69", "Ga 46 (4 O) 2.23 24.6 -15.3 -15.4 -15.9 0.95", "Zn 51 (4 O) 2.43 30.3 35.7 36.7 36.2 0.42", "O 74 (GaZn2) 2.67 4.47 4.37 4.17 4.50 0.31", "In 14 (6 O) 2.71 199 -203 -202 -216 0.67", "Ga 36 (5 O) 2.78 -7.0 -6.6 -6.6 -6.8 0.82", "O 147 (In2Zn) 2.80 4.85 4.43 4.03 4.73 0.11", "O 158 (InGa2) 2.81 5.18 5.52 5.08 5.76 0.59", "Zn 65 (4 O) 2.89 -17.2 35.6 36.4 36.3 0.60", "O 112 (GaZn3) 3.13 -2.38 -2.69 2.48 -2.86 0.96", "Zn 61 (4 O) 3.24 19.5 -21.5 -21.7 -22.2 0.66", "O 114 (In2GaZn) 3.29 2.78 -0.83 -0.76 -0.90 0.87", "Zn 68 (4 O, was 5 O) 3.35 19.3 12.6 12.9 12.7 0.38", "O 89 (InGa2, was Ga2Zn) 3.45 4.50 5.25 -4.95 5.47 0.99", "O 127 (GaZn2, was GaZn3) 3.49 -4.47 4.53 4.14 4.71 0.90", "O 72 (In2Ga) 3.61 4.19 5.98 5.45 6.27 0.59", "O 164 (Ga2Zn) 3.73 5.28 4.97 4.62 5.15 0.42"]}, "run_times": ["r²SCAN ground state, with core levels and field gradients, in VASP, 2 runs (168 to 169 atoms): 653 to 668 s each on 16 vCPUs (Intel Xeon).", "LAK ground state, with core levels and field gradients, in VASP (169 atoms): 1,279 s on 16 vCPUs (AMD EPYC).", "HSE06 ground state, with core levels and field gradients, in VASP (169 atoms): 3,550 s on 16 vCPUs (AMD EPYC)."]}